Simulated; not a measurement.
{"title": "The binding of W–P pairs in Cu", "host": {"structure": "face-centred cubic", "space_group": "Fm-3m (225)", "sites_in_the_supercell": 108, "its_shortest_side_Å": 10.7}, "method": "Plane-wave PAW DFT in VASP 6.6.1, at 0 K and with no zero-point energy, in one periodic supercell of the ideal crystal. The learned potential PET-MAD proposed starts, and r²SCAN relaxed them. PBEsol and RPBE are single points on those structures, scaled to each one's own volume, and might themselves prefer others. All three share r²SCAN's corrections for a denser k-mesh and for elastic images. Relaxations were at a fixed lattice, at 420 eV on a 2×2×2 shifted mesh. The pairs' began shaken, and any symmetry that they nearly ended with was then made exact. The guests' values are from final single points at 500 eV, on a 4×4×4 shifted mesh, with Gaussian smearing of 0.2 eV extrapolated to none. The denser mesh is 6×6×6 shifted, with r²SCAN's density held, so VASP warns of its stress and forces, which aren't used. The potential relaxed 16 placings of the pair, and r²SCAN 3 of those: the nearest few, and the potential's lowest. So a lower form, or a bound one further apart, can have been missed. Sites are compared without the correction for images, with a replaced atom going to the bulk. Alone, W was relaxed with spin. No lone moment over 0.15 μB lasted, and the pairs ran without spin. A run with spin began with a few cycles of PBEsol+U, which aren't meant to converge, so that its moments started full. No value has a U.", "definitions": "A binding energy is the total energy of the two lone guests' cells, less that of the pair's cell and the perfect one, so it's positive where they attract. It's corrected for each cell's elastic energy with its periodic images, by point dipoles in an anisotropic continuum, from r²SCAN's stresses and stiffness in all three methods. Each guest is on the site that r²SCAN found lowest for it alone, of those listed as tried, and may shift in a pair. Only the lowest place of each sort is given, and another, such as a second kind of void, can lie within 0.03 eV. The host lacks only the atoms that the guests replace. No further vacancy, antisite or third guest takes part, and nothing precipitates, though any of those may lie far lower. Spins are collinear, with no spin–orbit coupling. A relaxation volume is that by which the free crystal would swell, and a moment is that in the atom's own sphere. A guest's neighbours are the host's atoms up to 0.35 Å beyond its nearest. A lone guest's offset of under 0.1 Å from its site may only be left from a shaken start.", "lab_check": "Pairs of two substitutional guests narrowly missed one of our marks against measurements. For five first-neighbour pairs of In in Cu and Ag, measured by perturbed angular correlation (tabulated by Baumvol et al., Phys. Rev. B 22, 5115), r²SCAN's mean error is 0.032 eV, or 29% of their mean binding, where the mark was 30%. But its mean error in their differences is 78% of the mean difference, where the mark was 70%. The sign is right in those five, and in five of six others of In in Ag (measured by Sternik and Królas). The sixth, In–Mn, attracts in the lab, while r²SCAN finds next to no binding. No other host, and no non-metal guest, was checked.", "known_errors": "The cell's size is probably the largest error. Going from 108 to 256 atoms moved r²SCAN's binding energy of the closest pair by 0.004 eV (2%) for Al–Al in Cu and 0.005 (10%) for Cu–Cu in Al, but by 0.08 (48%) for Ti–O in Al, whose greatest fell by 0.06 (60%). So one of under about 0.1 eV may be the cell's, even where the methods agree. Relaxing at the coarser settings can leave 0.02 eV, which is 20% of a weak binding of 0.1 eV. In five cases, denser meshes moved r²SCAN's by up to 0.024 eV (at most 14% of a case's largest), and the other two methods', with the shared correction, by up to 0.04 (at most 42%). In two, a higher cutoff with harder datasets moved them by up to 0.008 eV (5%). Those tests moved a lone guest's relaxation volume by up to 1.3 Å³ (20%). A harder search with the same potential, from another seed, found no lower pair in 6 of 6 cases. All these tests were in Al or Cu, but for one of the self-consistent mesh in Mo. Halving the smearing moves a binding energy by 0.005 eV on average (5% of a weak one), and by up to 0.025. No second code has repeated these values.", "host's_volume_per_atom_Å³": {"r²SCAN": 11.39, "PBEsol": 11.31, "RPBE": 12.41}, "lone_guests_in_r²SCAN": {"W": {"site": "in place of Cu", "neighbours_Å": "12 Cu at 2.57", "off_its_site_Å": 0.0, "Bader_charge": 0.55, "moment_μB": 0.0, "relaxation_volume_Å³": 5.9, "principal_elastic_dipoles_eV": [6.0, 6.0, 6.0]}, "P": {"site": "in place of Cu", "other_sites_tried_eV_above_it": {"between the sites": 2.35}, "neighbours_Å": "12 Cu at 2.53", "off_its_site_Å": 0.0, "Bader_charge": -0.57, "relaxation_volume_Å³": 1.1, "principal_elastic_dipoles_eV": [1.2, 1.2, 1.2]}}, "pairs": [{"distance_Å": 2.44, "binding_energy_eV": {"r²SCAN": 0.377, "PBEsol": 0.369, "RPBE": 0.412}, "of_which_the_corrections_eV": {"for_images": 0.006, "to_the_densest_mesh": 0.004}, "r²SCAN": {"their_sites'_distance_Å": 2.53, "shared_neighbours": 4, "change_in_relaxation_volume_Å³": 0.1, "host's_largest_move_Å": 0.12, "W": {"neighbours_Å": "6 Cu at 2.58, 4 Cu at 2.61, 1 Cu at 2.64", "off_its_site_Å": 0.12, "Bader_charge": 0.61}, "P": {"neighbours_Å": "1 Cu at 2.49, 2 Cu at 2.50, 4 Cu at 2.52, 4 Cu at 2.64", "off_its_site_Å": 0.03, "Bader_charge": -0.59}}}, {"distance_Å": 3.62, "binding_energy_eV": {"r²SCAN": -0.162, "PBEsol": -0.132, "RPBE": -0.089}, "of_which_the_corrections_eV": {"for_images": 0.003, "to_the_densest_mesh": 0.006}, "r²SCAN": {"their_sites'_distance_Å": 3.57, "shared_neighbours": 4, "change_in_relaxation_volume_Å³": 0.4, "host's_largest_move_Å": 0.05, "W": {"neighbours_Å": "4 Cu at 2.55, 4 Cu at 2.57, 4 Cu at 2.59", "off_its_site_Å": 0.03, "Bader_charge": 0.54}, "P": {"neighbours_Å": "4 Cu at 2.52, 8 Cu at 2.54", "off_its_site_Å": 0.01, "Bader_charge": -0.53}}}, {"distance_Å": 4.45, "binding_energy_eV": {"r²SCAN": 0.067, "PBEsol": 0.071, "RPBE": 0.086}, "of_which_the_corrections_eV": {"for_images": 0.004, "to_the_densest_mesh": 0.003}, "r²SCAN": {"their_sites'_distance_Å": 4.37, "shared_neighbours": 2, "change_in_relaxation_volume_Å³": 0.1, "host's_largest_move_Å": 0.05, "W": {"neighbours_Å": "3 Cu at 2.56, 6 Cu at 2.57, 3 Cu at 2.58", "off_its_site_Å": 0.02, "Bader_charge": 0.56}, "P": {"neighbours_Å": "3 Cu at 2.50, 2 Cu at 2.51, 2 Cu at 2.53, 5 Cu at 2.55", "off_its_site_Å": 0.06, "Bader_charge": -0.56}}}], "greatest_binding_energy_of_these_eV": {"r²SCAN": 0.377, "PBEsol": 0.369, "RPBE": 0.412}, "the_methods'_agreement": {"the_closest_form": "attracts in r²SCAN, PBEsol and RPBE", "each_method's_lowest_form": "attracts in r²SCAN, PBEsol and RPBE", "methods_that_prefer_another_form_than_r²SCAN's_by_over_0.02_eV": "none"}, "pairing_constant": {"about": "The number of pairs over the product of the lone guests' numbers, all three counted per host atom, in a dilute solution at equilibrium. It's summed over the listed forms that bind, each by its number of orientations, and has no vibrational or magnetic entropy, so it's good only to an order of magnitude at best. It's less sure where a lone guest rattles on its site, as F does in Cu, whose 24 orientations could as well count as one. The guests may not move fast enough to reach it.", "log10_at_100_°C": {"r²SCAN": 6.2, "PBEsol": 6.1, "RPBE": 6.6}, "log10_at_400_°C": {"r²SCAN": 3.9, "PBEsol": 3.8, "RPBE": 4.2}}, "atoms_near_r²SCAN's_lowest_pair_Å": "W 0.00 0.00 0.00; P 1.72 -1.72 0.00; Cu 3.48 -3.48 0.00; Cu 3.45 0.08 0.00; Cu -0.08 -3.45 0.00; Cu 1.70 -3.49 1.80; Cu 1.70 -3.49 -1.80; Cu 3.49 -1.70 1.80; Cu 3.49 -1.70 -1.80; Cu 1.73 1.91 0.00; Cu -1.91 -1.73 0.00; Cu 1.75 0.12 1.89; Cu 1.75 0.12 -1.89; Cu -0.12 -1.75 1.89; Cu -0.12 -1.75 -1.89; Cu -1.88 0.08 1.81; Cu -0.08 1.88 1.81; Cu -1.88 0.08 -1.81; Cu -0.08 1.88 -1.81; Cu -1.87 1.87 0.00", "run_times": ["a reference's energy against its size, by r²SCAN in VASP (1 atoms): 138 s on 32 vCPUs (AMD EPYC).", "a reference's energy against its size, by PBEsol in VASP (1 atoms): 50 s on 32 vCPUs (AMD EPYC).", "a reference's energy against its size, by RPBE in VASP (1 atoms): 55 s on 32 vCPUs (AMD EPYC).", "a relaxation by r²SCAN at the quick settings, in VASP, 12 runs (108 to 109 atoms): 539 to 5,994 s each on 32 vCPUs (AMD EPYC, Intel Xeon).", "the strained host, for its stiffness, by r²SCAN in VASP, 6 runs (1 atoms): 391 to 592 s each on 32 vCPUs (AMD EPYC).", "tests of the perfect cell for a distortion and a moment, by r²SCAN in VASP (108 atoms): 4,659 s on 32 vCPUs (AMD EPYC).", "a single point by r²SCAN at the final settings, and on a denser mesh with its density held, in VASP, 8 runs (108 to 109 atoms): 1,331 to 12,708 s each on 32 vCPUs (AMD EPYC, Intel Xeon).", "a search with the learned potential PET-MAD, 5 runs: 30 to 179 s each on 8 vCPUs (AMD EPYC, Intel Xeon).", "a single point by PBEsol at the final settings, in VASP, 6 runs (108 atoms): 366 to 2,300 s each on 32 vCPUs (AMD EPYC, Intel Xeon).", "a single point by RPBE at the final settings, in VASP, 6 runs (108 atoms): 449 to 2,545 s each on 32 vCPUs (AMD EPYC, Intel Xeon)."]}